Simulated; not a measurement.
{"formula": "Rb3MnH8", "space_group": "P6_3mc", "property": "refractive index and optical absorption", "method": {"name": "r²SCAN by independent particles, moved to HSE06's gap, without excitons, local fields, phonons or spin–orbit coupling", "program": "dft", "known_error": "We have no test on magnets, and in our tests on 54 other crystals with direct gaps over 1.2 eV, it missed the refractive index measured below the gap by 3% on average."}, "notes": ["In a magnet one shift for all transitions is crude, and those within an ion's own shell, which colour many such crystals, are missing.", "The onsets share the error of HSE06's gap. In our tests on 44 magnetic insulators of 3d metals, HSE06 missed the measured gap, mostly an edge of absorption, by 0.7 eV on average, and was usually too wide.", "The remaining notes are on the crystal's structure and ground state.", "r²SCAN can choose the wrong magnetic order, or give one to a crystal that really has none."], "caution": "The crystal's structure or ground state is in some doubt; see the notes after the results.", "values": {"refractive_index_at_long_wavelengths": 1.69, "electronic_permittivity": 2.85, "refractive_index_at_589_nm": 1.73, "refractive_index_at_589_nm_by_polarisation": {"across c": 1.72, "along c": 1.73}, "birefringence_at_long_wavelengths": 0.005, "birefringence_at_589_nm": 0.004, "abbe_number": 26, "onset_of_direct_absorption_at_1_per_μm_eV": 3.86, "onset_above_band_gap_eV": 0.37, "onset_of_direct_absorption_at_10_per_μm_eV": 4.93, "direct_absorption_at_589_nm_per_μm": 0, "efficiency_of_an_ideal_solar_cell_0.5_μm_thick_by_direct_absorption_percent": 0.3}, "structure": {"cell": {"a": 8.127, "c": 6.593}, "sites": [["Rb", "6c", 0.1681, 0.8319, 0], ["Mn", "2b", "1/3", "2/3", 0.4916], ["H", "2a", 0, 0, 0.2498], ["H", "2b", "1/3", "2/3", 0.7284], ["H", "6c", 0.2239, 0.7761, 0.5545], ["H", "6c", 0.4185, 0.5815, 0.3308]], "relaxed_in": "r²SCAN", "starting_structure": "a calculated one from the Alexandria database"}, "ground_state": {"method": "r²SCAN", "program": "dft", "energy_above_hull_meV_per_atom": 35, "magnetic_order": "ferromagnetic"}, "notes_on_the_results": {"notes": ["Every transition is moved up by 1.30 eV, which makes the least direct gap 3.52 eV, as in HSE06. The band gap in HSE06 is 3.49 eV, and without a phonon or the flip of a spin nothing is absorbed between the two.", "The transition across r²SCAN's least direct gap, at Γ, is forbidden or nearly so: its Kane energy 2|p|²/m is under 0.01 eV. The first transition at that point whose mean Kane energy is 1 eV or more lies 2.06 eV higher.", "Direct absorption that is under 1 per μm, but can still matter in a thick piece, begins at the least direct gap of 3.52 eV.", "Some polarisation reaches 1 per μm at 3.83 eV, and at 4.16 eV all of them do, a spread of 0.33 eV. By axis, it is first reached at 3.83 eV across c and 4.16 eV along c. In between, the strongest absorption falls back to 1.8 per μm, at 4.15 eV.", "Up to 11 eV, the mean ε₂, smoothed by 0.1 eV, has peaks of 0.94 at 5.0 eV, 2.3 at 5.8 eV, 5.6 at 7.7 eV and 2.2 at 9.2 eV.", "The remaining notes are on the crystal's structure and ground state.", "Without a U, the gap in r²SCAN of a compound with moments on an open d shell can be several times too narrow."]}, "run_times": {"this_property": ["HSE06 single point with band energies (24 atoms, 36 k-points, bands at 3 k-points, spin-polarised): 73 s on 16 vCPUs (Intel Xeon).", "r²SCAN single point with independent-particle optics (24 atoms, 6×6×6 k-mesh, 140 bands, k·p interpolation between the k-points, spin-polarised): 57 s on 16 vCPUs (AMD EPYC).", "r²SCAN single point with independent-particle optics (24 atoms, 6×6×6 k-mesh, 1 k-point for the optics, 46 empty bands, spin-polarised): 68 s on 16 vCPUs (Intel Xeon).", "Together these used 53 vCPU-minutes."]}}